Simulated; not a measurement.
{"formula": "Rb2TiF6", "space_group": "P6_3mc", "property": "Seebeck coefficient against doping and temperature", "of": {"carriers": "holes"}, "method": {"name": "Boltzmann equation at a constant relaxation time, on r²SCAN's bands with spin–orbit coupling", "program": "The DFT code and BoltzTraP2 26.3.1", "known_error": "In our only tests with gaps over 1 eV in r²SCAN, on three oxides and TiCoSb, whose gaps reach 2.2 eV, it fell short of all 14 measured coefficients, typically by a third. Our checks add no k-points between the lines that a note describes, so a value can occasionally be off by several times what they show, above all where many bands cross near an edge, as in a supercell."}, "notes": ["Each mass is that of one parabolic band with as many holes and the same conductivity or Seebeck coefficient.", "The values without an axis are for grains of all orientations side by side.", "While one sign of carrier conducts, the coefficient depends on how the relaxation time changes with energy, and not on its length. The second set of values has scattering in proportion to the density of states, which in doped crystals missed measurements by more, nearly always falling short, and sometimes had the wrong sign.", "Doping only moves the Fermi level in the static crystal's bands, which is crude at 10²¹ per cm³. Phonon drag and polarons are left out, and whether the crystal can be so doped or so heated isn't calculated.", "The remaining notes are on the crystal's structure and ground state.", "The gap of a halide in r²SCAN is typically 25 to 35% too narrow, by our tests."], "caution": "Some of these results are doubtful; see the notes after them.", "structure": {"cell": {"a": 5.999, "c": 9.617}, "sites": [["Rb", "2a", 0, 0, 0], ["Rb", "2b", "1/3", "2/3", 0.2256], ["Ti", "2b", "1/3", "2/3", 0.8399], ["F", "6c", 0.1818, 0.8182, 0.7347], ["F", "6c", 0.4787, 0.5213, 0.9556]], "relaxed_in": "r²SCAN", "starting_structure": "a calculated one from the Materials Cloud three-dimensional crystals database, as copied in the data set Massive Atomic Diversity"}, "values": {"net_doping_per_cm3": [1e+18, 1e+19, 1e+20, 1e+21], "seebeck_coefficient_microvolt_per_K": {"300 K": [862, 664, 465, 269], "600 K": [914, 716, 518, 319], "900 K": [935, 737, 538, 339]}, "seebeck_coefficient_with_scattering_by_density_of_states_microvolt_per_K": {"300 K": [829, 630, 433, 241], "600 K": [924, 726, 528, 331], "900 K": [963, 765, 566, 368]}, "seebeck_coefficient_by_axis_microvolt_per_K": {"a": {"300 K": [868, 670, 472, 275], "600 K": [919, 720, 522, 323], "900 K": [936, 738, 539, 340]}, "c": {"300 K": [null, null, null, null], "600 K": [null, null, null, null], "900 K": [null, null, null, null]}}, "conductivity_over_relaxation_time_1e18_per_ohm_m_s": {"300 K": [0.00092, 0.0092, 0.091, 0.87], "600 K": [0.00061, 0.0061, 0.061, 0.6], "900 K": [0.00048, 0.0048, 0.048, 0.47]}, "conductivity_over_relaxation_time_by_axis_1e18_per_ohm_m_s": {"a": {"300 K": [0.00093, 0.0093, 0.093, 0.89], "600 K": [0.00065, 0.0065, 0.065, 0.64], "900 K": [0.00052, 0.0052, 0.052, 0.51]}, "c": {"300 K": [null, null, null, null], "600 K": [null, null, null, null], "900 K": [null, null, null, null]}}, "fermi_level_below_the_valence_band_top_eV": {"300 K": [-0.21, -0.15, -0.09, -0.03], "600 K": [-0.47, -0.35, -0.23, -0.11], "900 K": [-0.73, -0.55, -0.38, -0.19]}, "conductivity_mass_in_electron_masses": {"300 K": [31, 31, 31, 32], "600 K": [46, 46, 46, 47], "900 K": [58, 58, 58, 59]}, "seebeck_mass_in_electron_masses": {"300 K": [17, 17, 17, 17], "600 K": [13, 13, 13, 13], "900 K": [10, 10, 10, 10]}, "highest_power_factor_over_relaxation_time_1e10_W_per_m_K2_s": {"300 K": 6.3, "600 K": 6.1, "900 K": 5.5}, "doping_at_that_power_factor_per_cm3": {"300 K": 1e+21, "600 K": 1e+21, "900 K": 1e+21}, "seebeck_coefficient_at_that_power_factor_microvolt_per_K": {"300 K": 269, "600 K": 319, "900 K": 339}, "gap_of_these_bands_eV": 5.58}, "ground_state": {"method": "r²SCAN", "program": "dft", "energy_above_hull_meV_per_atom": 8, "magnetic_order": "none"}, "notes_on_the_results": {"notes": ["The holes are so heavy that they may hop rather than move in bands, which the calculation assumes.", "The bands have a gap of 5.58 eV, against a gap of 5.59 eV without spin–orbit coupling.", "Within 0.3 eV of their top, the valence bands have maxima at Γ (one valley, shared by 2 bands), at Γ (one valley, 0.03 eV lower), at A (one valley, 0.05 eV lower), at A (one valley, shared by 2 bands, 0.08 eV lower) and further off at other points. Valleys with a barrier of under 15 meV between them count as one. Where two bands cross, the interpolation can make the crossing look like a valley.", "The sums count the calculated bands' states within 1.2 eV of the band edges, with BoltzTraP2's limit on the Fermi function's argument (fd._FD_XMAX) set to 60. For the second set, our script finds the mean squared velocity at each energy in bins of 0.005 meV, on up to eight randomly shifted k-meshes.", "BoltzTraP2 interpolated the bands from 72 k-points that symmetry leaves distinct, and misses further points near the edges by about 1 meV. The crystal's lattice planes lie up to 9.6 Å apart, so each k-point near a band edge was put on a line of 16 across the zone, at right angles to those planes. As a check, the sums were repeated with lines of half as many, and with a Fourier series that is smoother from one line to the next, each time with other random shifts. That changes the given tables of Seebeck coefficients and conductivities by 3% or less, with a coefficient's size taken as at least 86 μV/K and at most 500. Any that it changes by over 5%, or doesn't give, is null, as is an axis's coefficient wherever its conductivity is. So is any mass or power factor that rests on one, or itself changes by over 10%, or whose best doping isn't settled.", "The highest power factor is sought among the dopings of 10¹⁷ to 10²¹ per cm³ that give the coefficient the carriers' own sign, and leave the Fermi level within 0.5 eV of the gap. At 300, 600 and 900 K it is still rising at one of those limits.", "The remaining notes are on the crystal's structure and ground state.", "The crystal lies 8 meV per atom above another structure of this formula, one built by analogy with a form of Rb₂HfF₆, in space group P-3m1."]}, "run_times": {"this_property": ["r²SCAN+SOC single point with band energies, 2 runs (18 atoms, 48 k-points): 16 s (bands at 24 k-points) and 16 s (bands at 36 k-points) on 16 vCPUs (AMD EPYC).", "r²SCAN+SOC single point with band energies (18 atoms, 48 k-points, bands at 54 k-points): 4.0 min on 4 vCPUs (Intel Xeon).", "BoltzTraP2, band interpolation and Boltzmann transport, 3 runs (18 atoms, 48 bands): from 42 s (40 irreducible k-points) to 51 s (72 irreducible k-points) on 4 vCPUs (AMD EPYC), summing to 2.4 min.", "BoltzTraP2, band interpolation and search for valleys (18 atoms, 48 bands, 24 irreducible k-points): 4 s on 4 vCPUs (AMD EPYC).", "Together these used 34 vCPU-minutes."]}}